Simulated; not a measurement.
{"material": "amorphous Si₅₀Sr₃₂Zr₁₈ oxynitride with 35% N", "family": "silicate glasses and oxynitrides", "design": {"base": "Si", "second": "Sr", "second_percent": 32, "third": "Zr", "third_percent": 18, "fourth": null, "fourth_percent": 0, "nitrogen": 35}, "nominal_atomic_percent": {"N": 20.6, "O": 38.25, "Si": 20.58, "Sr": 13.17, "Zr": 7.41}, "method": "One cell of this glass, which learned potentials quenched from the melt and DFT then relaxed. One cell's values scatter about the glass's. Springs kept the hot anions from pairing. So fast a quench leaves more disorder than a real glass has, and the composition may really crystallise or unmix. VASP then calculated the cells in r²SCAN+rVV10 at one k-point, without spin. A cell counts as relaxed if no force is over 0.15 eV/Å. A learned potential proposes how the ions follow a strain or a field, and directions in which it slides are pinned. That can leave one cell's modulus a fifth too high. The moduli are Voigt's averages, an upper bound. Neighbours are counted within 1.32 times the cation's usual distance to its three nearest anions, and their means are over the cations. The mean bond length averages each kind of bond's median. The formation energy is from the elements' crystals and molecules, whose runs had their own cutoff and k-meshes, with no correction. The electrons' responses are plain r²SCAN's. The spectrum is of independent electrons on a finer mesh, with the empty bands raised by HSE06's shift. Tauc's line is fitted where α is 30,000 to 200,000 per cm, and no gap is given where it ends well below the cells' lowest transitions. The index is at 633 nm, from ε∞ in a finite field, with that spectrum's dispersion.", "check_against_measurements": {"summary": "Against measurements on dense films and bulk glasses of oxides and oxynitrides, this method's mean error, and its root-mean-square error in a change, were: density 1% low and 5% (45 cases); Young's modulus 18% low and 21% (29 cases); index 1% high and 3% (34 cases); dielectric constant κ 3% low and 37% (76 cases); Tauc gap 13% low and 23% (31 cases, and 1 with no value). Over amorphous materials of all sorts, they were 1% high and 2% for 50 bond lengths, and 1% high and 13% for 53 coordination numbers. No formation energy or thermal conductivity was compared.", "properties": {"density": {"bar": "met", "least_change_taken_as_resolved": "12%"}, "Young's modulus": {"bar": "missed, with an error in a change of 21% (23% among films), against a bar of 11% and 64% for predicting no change", "least_change_taken_as_resolved": "26%"}, "refractive index": {"bar": "missed, with an error in a change of 4.1% among films, against a bar of 3.5% and 19% for predicting no change", "least_change_taken_as_resolved": "7%"}, "dielectric constant κ": {"bar": "missed, with an error in a change of 37% (45% among films), against a bar of 15% and 90% for predicting no change", "least_change_taken_as_resolved": "45%"}, "Tauc gap": {"bar": "missed, with an error in a change of 23%, against a bar of 9% and 39% for predicting no change", "least_change_taken_as_resolved": "26%"}, "mean bond length": {"bar": "missed, with an error in a change of 2.7% among films, against a bar of 2% and 22% for predicting no change", "least_change_taken_as_resolved": "4%"}, "mean coordination number": {"bar": "missed, with an error in a change of 13% (15% among films), against a bar of 10% and 69% for predicting no change", "least_change_taken_as_resolved": "17%"}}}, "atoms_in_the_cell": {"N": 20, "O": 37, "Si": 20, "Sr": 13, "Zr": 7}, "density_g_per_cm3": 3.997, "youngs_modulus_gpa": 101.501, "mean_coordination": 5.275, "mean_bond_length_angstrom": 2.176, "formation_energy_ev_per_atom": -2.572, "static_dielectric_constant": 13.145, "refractive_index": 1.903, "tauc_gap_ev": 4.114, "bulk_modulus_gpa": 80.002, "shear_modulus_gpa": 39.386, "electronic_dielectric_constant": 3.511, "hse06_gap_between_levels_at_gamma_ev": 4.259, "failures": [], "structure_from_the_learned_potential": {"cubic_cell_side_angstrom": 11.066, "positions_angstrom": {"N": [[9.304, 10.012, 10.733], [10.77, 3.34, 4.139], [2.499, 6.839, 1.945], [2.804, 2.028, 6.046], [1.186, 2.517, 0.23], [1.106, 9.135, 0.715], [10.792, 4.225, 9.42], [9.737, 5.678, 3.287], [2.255, 3.181, 8.851], [1.88, 5.629, 7.746], [3.0, 4.611, 0.346], [8.743, 10.664, 5.637], [1.983, 8.0, 9.28], [4.767, 5.557, 2.951], [6.375, 3.937, 4.657], [11.05, 8.214, 2.859], [5.062, 0.389, 8.91], [3.479, 7.81, 4.334], [5.488, 8.657, 9.257], [5.16, 2.932, 8.041]], "O": [[9.754, 3.04, 0.783], [10.627, 6.867, 8.53], [10.1, 1.469, 9.813], [5.811, 9.212, 4.974], [6.431, 2.554, 10.359], [0.573, 3.656, 6.779], [5.761, 1.192, 4.313], [8.639, 7.847, 1.927], [6.858, 7.544, 7.141], [3.551, 10.333, 5.729], [1.145, 5.722, 4.582], [0.536, 6.327, 0.706], [4.25, 7.967, 6.763], [0.478, 0.062, 6.368], [4.109, 3.115, 3.353], [8.484, 10.725, 2.735], [8.847, 7.77, 4.619], [9.655, 10.58, 8.121], [1.157, 7.891, 6.628], [5.921, 10.381, 0.226], [1.064, 4.405, 2.339], [3.925, 4.928, 5.516], [8.673, 5.99, 10.158], [1.767, 1.614, 3.459], [10.965, 0.479, 1.487], [3.591, 10.789, 3.039], [4.965, 7.993, 1.878], [8.827, 5.179, 7.687], [0.816, 10.56, 9.576], [4.979, 6.14, 8.459], [3.292, 10.022, 10.359], [9.831, 1.874, 6.631], [6.559, 2.758, 2.148], [8.177, 1.906, 4.09], [3.963, 2.301, 10.727], [6.028, 5.273, 0.327], [10.529, 0.753, 3.983]], "Si": [[9.575, 7.362, 3.232], [1.165, 7.145, 8.149], [4.785, 4.391, 4.182], [2.54, 3.189, 10.526], [4.288, 8.911, 5.38], [6.657, 2.494, 3.792], [9.91, 0.275, 6.669], [3.976, 7.102, 2.79], [1.743, 9.297, 10.222], [1.031, 7.7, 1.591], [1.816, 5.406, 1.27], [10.751, 2.831, 10.537], [5.018, 10.121, 9.949], [8.943, 0.4, 4.143], [10.236, 10.886, 9.649], [0.088, 4.898, 3.655], [5.205, 1.985, 9.443], [5.44, 7.602, 7.935], [1.016, 4.191, 8.236], [9.701, 5.551, 8.994]], "Sr": [[6.319, 0.087, 6.573], [2.601, 0.187, 7.833], [6.737, 4.675, 8.979], [2.431, 0.356, 1.107], [8.877, 3.876, 5.691], [9.159, 8.226, 6.886], [6.651, 6.874, 4.788], [1.293, 9.704, 4.505], [3.987, 6.95, 10.565], [7.477, 8.188, 10.869], [5.875, 10.058, 2.653], [7.877, 1.156, 0.484], [8.441, 5.035, 1.288]], "Zr": [[0.682, 2.098, 5.496], [10.096, 9.79, 1.527], [3.547, 3.586, 7.187], [0.17, 2.274, 2.383], [3.643, 1.262, 4.278], [2.45, 6.476, 5.766], [4.997, 4.002, 1.26]]}}, "structure_relaxed_by_dft": {"cubic_cell_side_angstrom": 11.009, "positions_angstrom": {"N": [[9.223, 9.91, 10.68], [10.702, 3.313, 4.119], [2.512, 6.781, 1.913], [2.8, 2.056, 6.011], [1.146, 2.467, 0.217], [1.127, 9.086, 0.702], [10.729, 4.198, 9.381], [9.656, 5.633, 3.274], [2.233, 3.137, 8.776], [1.869, 5.601, 7.698], [2.985, 4.547, 0.323], [8.701, 10.588, 5.604], [2.055, 7.994, 9.189], [4.833, 5.56, 2.914], [6.343, 3.918, 4.664], [11.004, 8.151, 2.829], [5.113, 0.395, 8.862], [3.47, 7.786, 4.27], [5.447, 8.59, 9.196], [5.155, 2.946, 8.034]], "O": [[9.661, 3.031, 0.784], [10.611, 6.869, 8.584], [9.978, 1.448, 9.771], [5.809, 9.157, 4.941], [6.293, 2.628, 10.444], [0.506, 3.662, 6.725], [5.763, 1.181, 4.278], [8.533, 7.831, 2.015], [6.774, 7.426, 7.077], [3.547, 10.315, 5.669], [1.126, 5.716, 4.541], [0.54, 6.285, 0.673], [4.181, 7.959, 6.713], [0.478, 0.074, 6.378], [4.122, 3.1, 3.262], [8.428, 10.703, 2.713], [8.892, 7.727, 4.675], [9.564, 10.492, 8.088], [1.124, 7.867, 6.588], [5.918, 10.326, 0.224], [1.052, 4.368, 2.315], [3.882, 4.907, 5.435], [8.626, 5.953, 10.174], [1.779, 1.596, 3.422], [10.878, 0.448, 1.488], [3.626, 10.728, 3.003], [4.967, 7.968, 1.805], [8.812, 5.26, 7.669], [0.794, 10.513, 9.517], [4.859, 6.078, 8.368], [3.29, 10.029, 10.283], [9.743, 1.865, 6.641], [6.596, 2.772, 2.148], [8.172, 1.919, 4.106], [3.899, 2.232, 10.678], [5.947, 5.269, 0.262], [10.5, 0.741, 3.986]], "Si": [[9.544, 7.317, 3.254], [1.183, 7.124, 8.111], [4.779, 4.383, 4.11], [2.486, 3.147, 10.453], [4.271, 8.882, 5.316], [6.659, 2.495, 3.793], [9.84, 0.264, 6.653], [3.999, 7.061, 2.739], [1.753, 9.264, 10.151], [1.048, 7.647, 1.566], [1.816, 5.355, 1.243], [10.658, 2.808, 10.483], [5.008, 10.064, 9.89], [8.905, 0.405, 4.129], [10.153, 10.805, 9.608], [0.077, 4.866, 3.627], [5.164, 1.98, 9.418], [5.357, 7.543, 7.868], [0.997, 4.169, 8.175], [9.675, 5.552, 9.012]], "Sr": [[6.315, 0.072, 6.538], [2.606, 0.209, 7.804], [6.706, 4.723, 8.894], [2.406, 0.347, 1.126], [8.863, 3.904, 5.708], [9.091, 8.13, 6.94], [6.683, 6.83, 4.684], [1.229, 9.642, 4.515], [3.964, 6.882, 10.515], [7.358, 8.1, 10.893], [5.896, 10.004, 2.636], [7.835, 1.136, 0.485], [8.306, 4.972, 1.345]], "Zr": [[0.683, 2.09, 5.479], [10.022, 9.7, 1.521], [3.562, 3.619, 7.156], [0.157, 2.254, 2.367], [3.646, 1.255, 4.243], [2.445, 6.469, 5.709], [5.013, 3.85, 1.112]]}}, "run_times": ["melt and quench on the learned potential PET-MAD-S 1.6 (with VASP's single points, to correct its pressure), 6 runs (97 to 98 atoms): 3,590 to 8,486 s each on 4 vCPUs (AMD EPYC, Intel Xeon).", "r²SCAN+rVV10 relaxation in VASP, 6 runs (97 to 98 atoms): 226 to 528 s each on 16 vCPUs (AMD EPYC, Intel Xeon).", "r²SCAN response to a field in VASP, 4 runs (97 to 98 atoms): 1,171 to 3,349 s each on 16 vCPUs (AMD EPYC).", "r²SCAN+rVV10 force constants in VASP, 4 runs (97 to 98 atoms): 349 to 572 s each on 16 vCPUs (AMD EPYC, Intel Xeon).", "r²SCAN+rVV10 elastic constants in VASP, 6 runs (97 to 98 atoms): 576 to 1,194 s each on 16 vCPUs (AMD EPYC, Intel Xeon).", "HSE06 levels in VASP, 4 runs (97 to 98 atoms): 124 to 338 s each on 16 vCPUs (AMD EPYC, Intel Xeon).", "r²SCAN optical spectrum in VASP, 4 runs (97 to 98 atoms): 462 to 1,026 s each on 16 vCPUs (AMD EPYC, Intel Xeon)."]}